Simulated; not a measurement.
{"property": "formation energy and charge levels of a defect in a 2D semiconductor or insulator", "host": "monolayer GaSe (GaSe type)", "formula": "GaSe", "defect": "the atoms of NO on a site of Se", "symbol": "NO_Se", "series": ["Groups on a site of Se, in monolayer GaSe, with what is put in changing", "Monolayers with NO on the site of an anion, with the host changing"], "method": "Plane-wave PAW DFT in our DFT code, on a free-standing monolayer that repeats only in its plane, with no symmetry and no vibrations. r²SCAN+rVV10 made 83 rough relaxations in a cell of 48 sites at one k-point, from different sites, remade bonds, random moves and net spins, and from the lowest neutral shapes among 120 relaxations in a learned potential. The search had no starts from the learned potential PET-MAD. In 3,051 other cases its starts gave a neutral form over 0.1 eV (4% of a typical gap) below the other first starts' in 1.0%, and such a form of another defect in 2.4%. That test covered only neutral states. r²SCAN+rVV10 relaxed the lowest few at each charge in the main cell of 144 sites at Γ, and HSE06, which has no dispersion here, relaxed the lowest few of those, and each charge's shape at the next. r²SCAN+rVV10 also tried HSE06's lowest. rev-vdW-DF2 relaxed only r²SCAN+rVV10's lowest, or failing that HSE06's. Each of these three functionals has its own lattice, which is held. Forces were brought under 0.025 eV/Å. The charges from −2 to +2 were tried. The screened hybrid is a single point on HSE06's structure. It is r²SCAN with a share of exact exchange that follows the sheet's calculated screening, from 13% at short range to 100% at long range. Spin–orbit coupling is only in the values that name it, which are single points with any moment along the normal. Each listed charge's lowest state in the main cell was tested by our DFT code's search for lower electronic states. A charged cell is corrected to a lone defect by our own form of the dielectric-slab correction (after Komsa and others, Phys. Rev. X 4, 031044), with r²SCAN+rVV10's static polarisabilities and the far atoms' potentials.", "lab_check_and_known_error": "This kind missed its lab check for levels, sites and ionisation energies, and passed it for the type of doping. The levels were measured by tunnelling in Mo and W dichalcogenides on substrates, while these sheets are free, and are themselves uncertain by 0.1 to 0.35 eV. With spin–orbit shifts added, HSE06's one-electron levels missed 21 measured depths by 0.30 eV on average (14% of the gap, against a mark of 10%), mostly by being shallower, and ordered 87% of clearly different pairs rightly. Its charge transition levels missed 12 by 0.29 eV (15%), the screened hybrid's by 0.27 (14%), and both ordered only 55% rightly. HSE06 had the measured type of doping in 24 of 26 cases, and the site, shape or spin in 10 of 14, some of them measured on thicker crystals, and two hosts' ionisation energies missed by 3% on average. Before doubtful measurements were set aside those were 25 of 29, 10 of 15 and, for three hosts, 6%. No formation energy was checked against a measurement. In r²SCAN+rVV10, and mostly in Mo and W dichalcogenides, a cell about twice as large moved formation energies and levels by 0.02 eV on average (under 1% of the mean energy or gap), though a shallow carrier's can move by 0.2. In that functional VASP repeated 49 formation energies to 0.02 eV on average (0.7% of their mean size), and 99 levels to under 0.01 eV (0.3% of the gap). In 59 cases from across this kind, a search with three times the starts found an HSE06 state that was over 0.1 eV lower (4% of a typical gap) at 10 of 195 charges, by up to 0.85 eV, though at none in a Mo or W dichalcogenide.", "definitions": "A defect counts as named while its guests stay near their sites and no other atom leaves its own by most of a bond. Other defects of the same atoms, such as swaps, weren't searched in full. Charge transition levels are thermodynamic, between the lowest shapes and spins found at each charge, and include the weakly screened energy of charging a sheet in vacuum. Of the band gaps, only the screened hybrid's and G₀W₀'s have that energy too, so a level just beyond another method's edge (a negative depth) can be inside a free sheet's gap. The screened hybrid's depths can be a few tenths of an eV too large, as its gap is mostly wider than G₀W₀'s and lacks spin–orbit coupling. A substrate or a dielectric would narrow the gap, and make donors and acceptors shallower. A carrier spreads over the cell if its mean weight on the outer half of the atoms is over 60% of that on all. A charge that is only such a carrier isn't counted, and a method that doesn't hold a charge has no value for its levels. A defect that is positive at mid-gap acts as a donor, and one that is negative as an acceptor, while a neutral one may still be a deep trap. There two charges are given where a level lies within 0.1 eV, and a neutral defect's spread carrier counts as given up. The screening length is 2π times the in-plane polarisability. One-electron levels are Kohn–Sham eigenvalues above that method's valence band, aligned by the far atoms with no charge correction. They're among the ten bands on either side of the last filled one, less those that spread over the cell. Without spin or spin–orbit coupling each holds two electrons. HSE06's solid reservoirs have r²SCAN+rVV10's cells, which are scaled to its own minimum unless they hold layers, chains or molecules. In a limit that is rich in one of the host's elements, the monolayer sets the other's, and no further compound is considered. A method in which the monolayer is unstable against its elements has no such limits. Heights count from the bent sheet, and nearest atoms are in Å from the defect's middle, with z along the normal. Moments are Hirshfeld's. A small v is a vacancy.", "notes": ["NO_Se(+1) has opposed moments in HSE06, which favours them, so it may be a broken-symmetry stand-in for the true spin state. Its largest moment is 0.2 μB there, and 0.0 in r²SCAN+rVV10.", "At the charge +2, r²SCAN+rVV10 didn't hold a further hole at the defect.", "At the charge -2, r²SCAN+rVV10 didn't hold a further electron at the defect.", "In the screened hybrid the charge +1 is stable over less than 0.15 eV, which is within the method's error."], "host_values": {"lattice_constants_Å": {"HSE06": [3.776], "r²SCAN+rVV10": [3.751], "rev-vdW-DF2": [3.793]}, "bonds_in_HSE06_Å": {"Ga–Ga": [2.46], "Ga–Se": [2.47]}, "band_gap_eV": {"HSE06": 2.85, "screened hybrid": 3.74, "r²SCAN+rVV10": 2.59, "rev-vdW-DF2": 1.86, "r²SCAN+rVV10 with spin–orbit coupling": 2.57, "G₀W₀ from r²SCAN, on HSE06's structure": 3.68}, "valence_band_from_the_vacuum_eV": {"HSE06": -6.31, "screened hybrid": -6.79, "r²SCAN+rVV10": -6.08, "rev-vdW-DF2": -6.02, "r²SCAN+rVV10 with spin–orbit coupling": -6.06}, "static_screening_length_in_r²SCAN+rVV10_Å": 37.5, "carriers_trapped_by_the_perfect_sheet": {"about": "In the same cells and methods, the sheet with no defect was searched for a pair of holes or of electrons that traps itself, from joined atoms and broken bonds, and in HSE06 for a single carrier, from a few distortions. A positive depth means that they are lower trapped than in the band, and a negative one that the state is metastable. No barrier to trapping was calculated, and none of this was checked against a measurement.", "states": [{"carriers": "two electrons", "structure_in_HSE06": "One Ga lies 0.44 Å inwards and 0.91 Å sideways from a site of Ga, with 2 Ga at 2.42 and 2.65 Å and 2 Se at 2.49 Å. From it, that site's other neighbours are 1 Se at 3.48 Å. One Ga lies 0.45 Å inwards and 0.92 Å sideways from a site of Ga, with 2 Ga at 2.42 and 2.65 Å and 2 Se at 2.48 and 2.50 Å. From it, that site's other neighbours are 1 Se at 3.50 Å. Those two sites are 4.51 Å apart.", "transition": "(0/-2)", "below_the_conduction_band_eV": {"HSE06": -0.55, "screened hybrid": -0.11, "r²SCAN+rVV10": -0.57}}, {"carriers": "a hole", "structure_in_HSE06": "No bond is made or broken. The largest moment is 0.08 μB, on Se.", "transition": "(+1/0)", "above_the_valence_band_eV": {"HSE06": -0.27, "screened hybrid": 0.17}}, {"carriers": "two holes", "structure_in_HSE06": "Of the host's atoms, these have drawn apart: Ga–Ga from 2.46 to 4.26 Å.", "transition": "(+2/0)", "above_the_valence_band_eV": {"HSE06": -0.57, "screened hybrid": -0.21, "r²SCAN+rVV10": -0.91}}]}, "formation_energy_eV_per_formula_unit": {"HSE06": -1.42, "r²SCAN+rVV10": -1.26, "rev-vdW-DF2": -1.06}}, "formation_energy_when_neutral_eV": {"from N₂ gas, O₂ gas and solid Se (P3_121)": {"HSE06": 0.36, "r²SCAN+rVV10": -0.33, "rev-vdW-DF2": -0.27}, "on the two limits": "They are lower bounds, since a guest's own compounds with the host's elements may form first, which can raise them by several eV.", "Ga-rich, with N from N₂ gas and O from O₂ gas": {"HSE06": -1.05, "r²SCAN+rVV10": -1.59, "rev-vdW-DF2": -1.33}, "Se-rich, with N from N₂ gas and O from O₂ gas": {"HSE06": 0.36, "r²SCAN+rVV10": -0.33, "rev-vdW-DF2": -0.27}}, "charge_with_the_Fermi_level_at_mid_gap": {"HSE06": "-1", "screened hybrid": "-1", "r²SCAN+rVV10": "-1", "rev-vdW-DF2": "-1"}, "charges_stable_within_the_gap": {"HSE06": [0, -1], "screened hybrid": [1, 0, -1]}, "charge_transition_levels": [{"transition": "(+1/0)", "from_the_vacuum_eV": {"HSE06": -6.47, "screened hybrid": -6.53, "r²SCAN+rVV10": -6.32, "rev-vdW-DF2": -6.23, "r²SCAN+rVV10 with spin–orbit coupling": -6.31}, "above_the_valence_band_eV": {"HSE06": -0.16, "screened hybrid": 0.26, "r²SCAN+rVV10": -0.24, "rev-vdW-DF2": -0.21, "r²SCAN+rVV10 with spin–orbit coupling": -0.25}, "below_the_conduction_band_eV": {"HSE06": 3.01, "screened hybrid": 3.48, "r²SCAN+rVV10": 2.83, "rev-vdW-DF2": 2.07, "r²SCAN+rVV10 with spin–orbit coupling": 2.82}, "notes_on_the_results": {"caution": ["In HSE06 and the screened hybrid the perfect sheet's own level for trapped holes is deeper than this one or within 0.2 eV of it, so in this step the defect holds them little better, if at all."]}}, {"transition": "(0/-1)", "from_the_vacuum_eV": {"HSE06": -5.41, "screened hybrid": -5.44, "r²SCAN+rVV10": -5.31, "rev-vdW-DF2": -5.32, "r²SCAN+rVV10 with spin–orbit coupling": -5.3}, "above_the_valence_band_eV": {"HSE06": 0.9, "screened hybrid": 1.36, "r²SCAN+rVV10": 0.77, "rev-vdW-DF2": 0.69, "r²SCAN+rVV10 with spin–orbit coupling": 0.75}, "below_the_conduction_band_eV": {"HSE06": 1.94, "screened hybrid": 2.38, "r²SCAN+rVV10": 1.82, "rev-vdW-DF2": 1.17, "r²SCAN+rVV10 with spin–orbit coupling": 1.81}}], "agreement_of_the_methods": "HSE06, r²SCAN+rVV10 and rev-vdW-DF2 disagree on the sign of the formation energy from the elements, and span 0.69 eV, or 192% of the largest. HSE06, screened hybrid, r²SCAN+rVV10 and rev-vdW-DF2 agree on its charge at mid-gap. From the vacuum, the 4 functionals' (+1/0) levels span 0.30 eV, or 11% of HSE06's gap. From the vacuum, the 4 functionals' (0/-1) levels span 0.13 eV, or 5% of HSE06's gap.", "states": [{"charge": 1, "method": "HSE06", "net_spin_μB": 0, "structure": "One N lies 0.71 Å inwards from a site of Se, with 3 Ga at 1.88 (×2) and 1.93 Å. One O lies in the sheet's middle plane, bridging two atoms, with 2 Ga at 1.76 and 1.79 Å. Around a taken site of Se, Ga–Ga has closed from 3.78 to 3.22 Å and Ga–Ga has closed from 3.78 to 3.28 Å (×2). Of the host's atoms, these have drawn apart: Ga–Ga from 2.46 to 3.37 Å.", "largest_moments_μB": ["Ga 0.16", "Ga -0.16", "Ga 0.10", "Ga -0.10", "Se 0.08", "Se -0.08", "Se -0.08"], "Bader_charges_e": ["N -1.49", "O -1.34"], "one_electron_levels_in_the_gap_eV": {"HSE06": ["0.57: up, empty, 49% on Se, 40% on Ga, 11% on N", "0.58: down, empty, 49% on Se, 40% on Ga, 11% on N"], "r²SCAN+rVV10 with spin–orbit coupling": ["0.17 (×2): empty"]}, "charge_correction_eV": 0.73, "nearest_atoms": ["N -1.16 -0.67 1.61", "O 1.16 0.67 -0.10", "Ga 0.84 0.48 -1.83", "Ga 0.51 0.30 1.52", "Ga -1.15 -2.52 1.29", "Ga -2.76 0.27 1.29", "Se 2.54 -0.73 2.54", "Se 0.63 2.56 2.54", "Se 2.72 -0.75 -2.72", "Se 0.71 2.74 -2.72", "Ga 4.34 0.36 1.21", "Ga 2.48 3.58 1.21", "Ga 4.42 0.36 -1.27", "Ga 2.52 3.65 -1.27", "Se -1.21 -0.70 -2.52", "Se -3.00 -3.85 2.23", "Se -4.83 -0.67 2.23", "Ga -3.03 0.44 -1.35", "Ga -1.14 -2.84 -1.35", "Se -2.99 2.52 2.21", "Se 0.68 -3.85 2.21"]}, {"charge": 0, "method": "HSE06", "net_spin_μB": 1, "structure": "One N lies 0.66 Å inwards from a site of Se, with 3 Ga at 1.92 (×2) and 1.94 Å. One O lies 0.05 Å from the sheet's middle plane, bridging two atoms, with 2 Ga at 1.77 Å. Around a taken site of Se, Ga–Ga has closed from 3.78 to 3.26 Å and Ga–Ga has closed from 3.78 to 3.31 Å (×2). Of the host's atoms, these have drawn apart: Ga–Ga from 2.46 to 3.39 Å.", "largest_moments_μB": ["N 0.46", "Ga 0.06", "Ga 0.06"], "Bader_charges_e": ["N -1.37", "O -1.34"], "one_electron_levels_in_the_gap_eV": {"HSE06": ["0.03: down, filled, 62% on Se, 37% on Ga", "0.83: down, empty, 39% on N, 31% on Se, 29% on Ga"], "r²SCAN+rVV10 with spin–orbit coupling": ["0.05: filled", "0.42: empty"]}, "nearest_atoms": ["N -1.14 -0.65 1.63", "O 1.14 0.65 -0.13", "Ga 0.81 0.47 -1.86", "Ga 0.55 0.32 1.51", "Ga -1.12 -2.52 1.18", "Ga -2.75 0.30 1.18", "Se 2.57 -0.71 2.52", "Se 0.66 2.59 2.51", "Se 2.75 -0.73 -2.71", "Se 0.74 2.76 -2.71", "Ga 4.44 0.38 -1.28", "Ga 4.37 0.38 1.20", "Ga 2.55 3.66 -1.28", "Ga 2.51 3.60 1.20", "Ga -1.11 -2.77 -1.32", "Ga -2.96 0.43 -1.32", "Se -4.79 -0.64 2.28", "Se -2.95 -3.81 2.28", "Se -1.19 -0.68 -2.63", "Se -2.96 2.52 2.27", "Se 0.70 -3.82 2.26"]}, {"charge": -1, "method": "HSE06", "net_spin_μB": 0, "structure": "One N lies 0.56 Å inwards from a site of Se, with 3 Ga at 1.88 and 1.90 (×2) Å. One O lies in the sheet's middle plane, bridging two atoms, with 2 Ga at 1.77 and 1.80 Å. Around a taken site of Se, Ga–Ga has closed from 3.78 to 3.14 Å and Ga–Ga has closed from 3.78 to 3.20 Å (×2). Of the host's atoms, these have drawn apart: Ga–Ga from 2.46 to 3.36 Å.", "Bader_charges_e": ["N -1.58", "O -1.34"], "one_electron_levels_in_the_gap_eV": {"HSE06": ["0.08: filled, 63% on Se, 37% on Ga", "0.34: filled, 45% on Se, 32% on Ga, 23% on N"], "r²SCAN+rVV10 with spin–orbit coupling": ["0.07 (×2): filled", "0.41 (×2): filled"]}, "charge_correction_eV": 0.73, "nearest_atoms": ["N -1.14 -0.66 1.76", "O 1.14 0.66 -0.08", "Ga 0.77 0.44 -1.79", "Ga 0.48 0.27 1.55", "Ga -1.14 -2.47 1.18", "Ga -2.70 0.25 1.18", "Se 0.65 2.58 2.54", "Se 2.56 -0.73 2.54", "Se 2.72 -0.75 -2.68", "Se 0.71 2.73 -2.68", "Ga 4.33 0.35 1.21", "Ga 2.47 3.57 1.21", "Ga 4.40 0.36 -1.25", "Ga 2.51 3.63 -1.25", "Se -4.80 -0.66 2.31", "Se -2.98 -3.83 2.31", "Se -2.98 2.50 2.29", "Se 0.68 -3.84 2.29", "Ga -1.15 -2.80 -1.27", "Ga -3.00 0.40 -1.27", "Se -1.20 -0.70 -2.62"]}], "lowest_neutral_shapes_of_the_search": [{"method": "r²SCAN+rVV10, roughly, in the small cell", "above_the_lowest_eV": 0.0, "net_spin_μB": 1, "structure": "One N lies 0.65 Å inwards from a site of Se, with 3 Ga at 1.91 Å. One O lies in the sheet's middle plane, bridging two atoms, with 2 Ga at 1.77 and 1.79 Å. Around a taken site of Se, Ga–Ga has closed from 3.75 to 3.22 Å and Ga–Ga has closed from 3.75 to 3.28 Å (×2). Of the host's atoms, these have drawn apart: Ga–Ga from 2.43 to 3.37 Å."}, {"method": "r²SCAN+rVV10, roughly, in the small cell", "above_the_lowest_eV": 0.86, "net_spin_μB": 1, "structure": "One N lies 0.07 Å from the sheet's middle plane, bridging two atoms, with 2 Ga at 1.85 Å. One O lies 0.46 Å inwards and 0.08 Å sideways from a site of Se, with 3 Ga at 1.95 (×2) and 1.97 Å. Around a taken site of Se, Ga–Ga has closed from 3.75 to 3.19 Å and Ga–Ga has closed from 3.75 to 3.22 Å. Of the host's atoms, these have drawn apart: Ga–Ga from 2.43 to 3.37 Å."}, {"method": "r²SCAN+rVV10, roughly, in the small cell", "above_the_lowest_eV": 0.89, "net_spin_μB": 1, "structure": "One N lies 0.11 Å from the sheet's middle plane, in a hollow, with 3 Ga at 1.85, 1.87 and 2.00 Å. One O lies 0.35 Å inwards and 0.14 Å sideways from a site of Se, with 3 Ga at 1.91 and 1.98 (×2) Å. Around a taken site of Se, Ga–Ga has closed from 3.75 to 3.15 Å. Of the host's atoms, these have drawn together: Ga–Ga from 3.75 to 2.77 Å. Of the host's atoms, these have drawn apart: Ga–Ga from 2.43 to 3.23 Å and Ga–Se from 2.46 to 2.99 Å."}, {"method": "r²SCAN+rVV10, roughly, in the small cell", "above_the_lowest_eV": 1.71, "net_spin_μB": 1, "structure": "One N lies 0.63 Å inwards and 0.50 Å sideways from a site of Se, with 1 O at 1.33 Å and 2 Ga at 1.98 Å. From it, that site's other neighbours are 1 Ga at 2.84 Å. One O lies 0.07 Å inwards and 0.70 Å sideways from a site of Se, with 1 N at 1.33 Å and 1 Ga at 1.91 Å."}], "run_times": ["r²SCAN+rVV10 single point in our DFT code (48 atoms): 17 s on 4 vCPUs (AMD EPYC).", "r²SCAN+rVV10 rough relaxations of the search, up to eight in turn, in our DFT code, 13 runs (49 atoms): 354 to 2,804 s each on 4 vCPUs (AMD EPYC 9755).", "relaxations with a learned potential, and not DFT (49 atoms): 8 s on one shared H100.", "r²SCAN+rVV10 single point in our DFT code, 5 runs (144 to 145 atoms): 81 to 479 s each on 16 vCPUs (AMD EPYC, AMD EPYC 9755).", "r²SCAN+rVV10 relaxation in our DFT code, 6 runs (145 atoms): 217 to 2,194 s each on 16 vCPUs (AMD EPYC 9755, Intel Xeon 6975P-C).", "HSE06 single point in our DFT code (144 atoms): 18 s on one H200.", "HSE06 relaxation in our DFT code, 4 runs (145 atoms): 21 to 43 s each on one H100.", "r²SCAN+rVV10 relaxation in our DFT code, in which at least one calculation stopped for want of memory (145 atoms): 628 s on 16 vCPUs (AMD EPYC 9755).", "r²SCAN+rVV10 relaxation in our DFT code (145 atoms): 21 s on one H100.", "HSE06 search for a lower electronic state in our DFT code, 3 runs (145 atoms): 75 to 258 s each on one H100.", "r²SCAN+rVV10 search for a lower electronic state in our DFT code, in which at least one calculation stopped for want of memory, 2 runs (145 atoms): 411 to 444 s each on 16 vCPUs (AMD EPYC 9755).", "r²SCAN+rVV10 search for a lower electronic state in our DFT code, 2 runs (145 atoms): 19 to 31 s each on one H100.", "screened hybrid single point in our DFT code (144 atoms): 58 s on one H200.", "screened hybrid single point with a search for a lower electronic state in our DFT code, 3 runs (145 atoms): 88 to 226 s each on one H100.", "rev-vdW-DF2 single point in our DFT code (144 atoms): 75 s on 16 vCPUs (AMD EPYC).", "rev-vdW-DF2 relaxation with a search for a lower electronic state in our DFT code, 3 runs (145 atoms): 340 to 767 s each on 16 vCPUs (AMD EPYC 9755).", "r²SCAN+rVV10 spin–orbit single point in our DFT code (144 atoms): 21 s on one H200.", "r²SCAN+rVV10 spin–orbit single point with a search for a lower electronic state in our DFT code, 3 runs (145 atoms): 23 to 59 s each on one H100.", "r²SCAN+rVV10 search for a lower electronic state in our DFT code (145 atoms): 1,120 s on 16 vCPUs (AMD EPYC 9755)."]}